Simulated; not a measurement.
{"film": "amorphous Sc₂O₃", "guest": "Ag", "charge": "+1", "method": "Plane-wave PAW DFT in our DFT code, at Γ, in fixed periodic cells with one added atom of the guest. Many starts were proposed by a learned potential, and r²SCAN found every structure here, with a cutoff of 330 eV, coarse grids and a held total spin. Energies are single points at those structures, with a free spin and the program's search for lower electronic states, in r²SCAN, r²SCAN+rVV10 and PBEsol at 570 eV, and in HSE06 and DD-PBE0 at 510 eV. (The cutoffs are smooth, and the program's warnings quote their upper ends, 10% higher.) Another method may prefer another site, spin or path than r²SCAN's. DD-PBE0 is PBE0 with 1/ε∞ of exact exchange, here 0.23. A full shell with a wide gap was tested for a magnetic state only in r²SCAN. There is no spin–orbit coupling, and no thermal or zero-point term. A cell's highest filled and lowest empty Kohn–Sham levels are given where they lie at the guest, shifted for its images, which can put them outside the gap.", "cells": "The film is modelled by 6 periodic cells, with no surface, which were chosen from 11 for a low energy and a wide gap. First the learned potential PET-MAD-S 1.6 quenched them from the melt at a median rate of about 300 K/ps, with springs to keep hot anions from pairing. r²SCAN, in an earlier build of our DFT code, then aged each by keeping whichever of over 100 local disturbances lowered it, and r²SCAN+rVV10 relaxed it to zero stress. This record uses 2 of them.", "check_against_measurements": "This film and charge haven't been checked. In the method's main check, which it missed, singly charged ions' barriers in SiO₂ and As₂Se₃ were about a quarter too low. Six looser comparisons were from 56% too low to 31% too high, and four disputed or doubtful measurements were missed by factors of 2 to 9.", "known_errors": "Cells' barriers scatter by a median 21% of their mean. A missed chain leaves a barrier too high, and a missed site too low. Searched twice as hard from another seed, 11 barriers under 2.8 eV moved by a mean of 7% (37% at worst). Higher ones are usually too high: 11 moved by a mean of 12% (39% at worst), mostly downwards. The RPA, at r²SCAN's structures, differed from 113 full shells' barriers by a mean of 4%, and VASP's r²SCAN from 14 barriers by 1%. In cells four times as large, 9 barriers at charge +1 moved by a mean of 1.4%, and 3 other saddles weren't found again. Real films have rarer and deeper traps, and other defects, than a few small cells do.", "film_alone": {"atoms_in_a_cell": {"O": 63, "Sc": 42}, "density_g_per_cm3": 3.88, "r²SCAN_permittivity_at_Γ_as_a_median_of_three_cells": {"static": 20.17, "optical": 4.29}, "gap_at_Γ_eV": {"r²SCAN": 4.35, "r²SCAN+rVV10": 4.34, "PBEsol": 3.83, "HSE06": 5.58, "DD-PBE0": 6.14}}, "definitions": "A cell's barrier is the highest top on the lowest chain of hops found that takes the guest from its lowest site to a site at least 10 Å away, and counts from the lowest site. The search, in r²SCAN, pulled the guest from the low sites in many directions, ran elastic bands between some of them, converged the saddles that mattered, and relaxed to both sides of each. The other methods were run only at the first site and r²SCAN's one or two highest tops, so they can miss their own highest. It's that atom's own barrier, with no field and no other defect. The charge is the whole cell's, and the barrier has no correction for its images. The film's strain energy is that of its atoms as they stand, with the guest taken away, over the untouched film. Its lasting change compares the last site with the first, each emptied and relaxed. Two of the film's atoms count as bonded up to 0.33 Å over their covalent radii's sum, unless both are Si, Ge, B or P and they share two or more N, O or C neighbours. A bond is listed as broken or made only if their distance also changes by over 0.5 Å, and a metal's contacts with metals, Si or Ge aren't listed.", "this_charge's_mean_energy_over_the_stablest_at_mid-gap_eV": {"r²SCAN": 0.0, "HSE06": 0.0}, "methods_spread_percent_of_r²SCAN's": 16, "methods_agree_on_the_cells'_order": true, "rates": {"about": "log₁₀ of the rate a second of such a move, from each method's mean barrier, with an assumed prefactor of 10¹³ a second, no field, and the film and the charge unchanged. An error of 0.2 eV is 1.5 powers of ten at 400 °C.", "100 °C": {"r²SCAN": -12.1, "r²SCAN+rVV10": -11.9, "PBEsol": -9.7, "HSE06": -13.6, "DD-PBE0": -13.5, "r²SCAN's_slowest_and_fastest_cells": [-13.1, -11.1]}, "400 °C": {"r²SCAN": -0.9, "r²SCAN+rVV10": -0.8, "PBEsol": 0.4, "HSE06": -1.7, "DD-PBE0": -1.7, "r²SCAN's_slowest_and_fastest_cells": [-1.5, -0.4]}}, "by_cell": {"cell 2": {"search": "228 pulls and 12 bands met 61 sites and 17 converged saddles, in 6,124 force calls, of which the last 3,846 gained little or nothing.", "r²SCAN": {"lowest_site": {"film's_bonds_changed": {"broken": {"Sc–O": 2}, "made": {"Sc–O": 2}}, "neighbours_Å": "O 2.21, O 2.25, O 2.33, O 2.63", "guest's_Bader_charge_e": 0.58, "cell's_moment_μB": 0, "highest_filled_level": {"over_the_film's_valence_edge_eV": 0.3, "share_on_the_guest": 0.45}, "film's_strain_energy_eV": 0.95}, "highest_top": {"distance_from_the_lowest_site_Å": 2.3, "film's_bonds_changed_since_then": {"broken": {"Sc–O": 3}, "made": {"Sc–O": 6}}, "neighbours_Å": "O 2.07, O 2.25, O 2.30, Sc 2.67, Sc 2.74", "guest's_Bader_charge_e": 0.5, "cell's_moment_μB": 0, "highest_filled_level": {"over_the_film's_valence_edge_eV": 0.09, "share_on_the_guest": 0.21}, "film's_strain_energy_eV": 2.01, "atoms_within_3.6_Å_of_the_guest_xyz": "O -1.65 1.24 0.10; O 2.04 0.92 -0.20; O 0.90 -1.98 0.76; Sc 2.36 -0.94 -0.85; Sc -2.63 -0.51 -0.35; Sc 0.99 2.45 0.74; O 0.85 -1.66 -2.10; O -1.98 -1.74 1.22; O -0.25 1.04 -2.78; O -1.73 -2.03 -1.48; Sc -0.31 -1.79 2.45; Sc -0.06 -3.06 -0.78; O -1.34 0.28 2.87; Sc -0.78 -0.88 -3.14; Sc -1.87 2.01 2.00"}, "hops": [{"top_eV": 0.88, "neighbours_at_the_top_Å": "O 2.19, O 2.21, O 2.38, Sc 2.76", "next_site_eV": 0.37, "neighbours_there_Å": "O 2.17, O 2.23, O 2.37, O 2.58, O 2.62, Sc 2.74", "guest_moves_Å": 0.7, "film's_largest_move_Å": 1.5}, {"top_eV": 1.93, "neighbours_at_the_top_Å": "O 2.07, O 2.25, O 2.30, Sc 2.67, Sc 2.74", "next_site_eV": 0.55, "neighbours_there_Å": "O 2.02, O 2.13, O 2.43, O 2.44, Sc 2.63", "guest_moves_Å": 3.8, "film's_largest_move_Å": 0.5}, {"top_eV": 1.52, "neighbours_at_the_top_Å": "O 2.07, O 2.14, O 2.29, O 2.34, Sc 2.55, Sc 2.71", "next_site_eV": 0.88, "neighbours_there_Å": "O 2.22, O 2.31, O 2.31, O 2.45, Sc 2.65, Sc 2.65, Sc 2.76", "guest_moves_Å": 3.9, "film's_largest_move_Å": 0.4}, {"top_eV": 1.74, "neighbours_at_the_top_Å": "O 2.13, O 2.24, O 2.33, O 2.47, Sc 2.62, Sc 2.65", "next_site_eV": 0.37, "neighbours_there_Å": "O 2.17, O 2.23, O 2.37, O 2.58, O 2.62, Sc 2.74", "guest_moves_Å": 4.6, "film's_largest_move_Å": 0.3}], "film's_bonds_changed_at_the_end": {"broken": {"Sc–O": 2}, "made": {"Sc–O": 3}}, "lasting_change_in_the_film_eV": -0.56}}}, "run_times": ["further relaxations at one charge, in r²SCAN at the searches' cutoff, in our DFT code, 2 runs (106 atoms): 52 to 60 s each on one H100.", "a stretch of the search for hops, in r²SCAN at the searches' cutoff, in our DFT code, 5 runs (106 atoms): 299 to 1,798 s each on one H100.", "searches for saddles and their ends with a learned potential, and not DFT, 2 runs (106 atoms): 153 to 216 s each on one shared H100.", "saddles from proposed paths, in r²SCAN at the searches' cutoff, in our DFT code (106 atoms): 36 s on one H100.", "bands that could complete a lower chain, in r²SCAN at the searches' cutoff, in our DFT code, 2 runs (106 atoms): 40 to 42 s each on one H100.", "relaxations of the film with the guest taken out, in r²SCAN at the searches' cutoff, in our DFT code, 3 runs (105 atoms): 162 to 303 s each on 4 vCPUs (AMD EPYC, AMD EPYC 9755).", "single points in r²SCAN, with the search for lower states, in our DFT code, 9 runs (105 to 106 atoms): 76 to 722 s each on 8 vCPUs (AMD EPYC 9755).", "single points in r²SCAN, then r²SCAN+rVV10, then PBEsol, with the search for lower states, in our DFT code, 6 runs (106 atoms): 138 to 244 s each on 8 vCPUs (AMD EPYC 9755).", "single points in HSE06, then DD-PBE0, with the search for lower states, in our DFT code, 6 runs (106 atoms): 16 to 21 s each on one H100.", "single point with r²SCAN, then the RPA, in our DFT code, 3 runs (106 atoms): 34 to 36 s each on one H100."]}